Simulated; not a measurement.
{"formula": "Sr3Cu", "space_group": "Cmcm", "property": "one free layer's structure and bands, and the energy to peel it off the crystal", "method": {"name": "r²SCAN+rVV10", "program": "dft", "known_error": "In our tests its exfoliation energies lay within the wide scatter of measurements for three crystals and 35% under the one measurement for a fourth, and of gapless layers only graphene has been compared, whose work function it put 0.3 eV too low."}, "notes": ["The layer's values leave out spin–orbit coupling.", "The layer was relaxed with about 14 Å of vacuum between its images, keeping its symmetry, and wasn't tested for distortions or unstable vibrations. Its cell is converged to about 0.3% by its stress, with any steps made between relaxations in fixed cells.", "The space group and the ground state are the bulk crystal's, as are the sizes of the errors in the later notes, though their warnings about the method hold for the layer too."], "caution": "Some of these results are doubtful; see the notes after them.", "values": {"exfoliation_energy_meV_per_Å2": 49.2, "exfoliation_energy_meV_per_atom": 283, "layer_band_gap_eV": 0.0, "layer_states_at_fermi_level_per_eV_per_atom": 0.93, "layer_work_function_eV": 2.8, "layer_magnetic_order": "none", "layer_thickness_between_outermost_nuclei_Å": 4.4, "layer_strain_when_freed_percent": {"least": 0.0, "greatest": 0.3}, "layer_spacing_in_the_crystal_Å": 7.06, "shortest_contact_between_layers_Å": 4.34}, "structure": {"free_layer": {"layer_group_in_its_standard_setting": "pmmn", "cell": {"a": 4.286, "b": 10.765, "gamma": 90.0}, "columns": ["element", "x", "y", "height_Å"], "atoms": [["Sr", 0.75, 0.25, -2.199], ["Sr", 0.25, 0.5711, -1.453], ["Sr", 0.25, 0.9289, -1.453], ["Sr", 0.75, 0.0711, 1.453], ["Sr", 0.75, 0.4289, 1.453], ["Sr", 0.25, 0.75, 2.199], ["Cu", 0.25, 0.25, -0.021], ["Cu", 0.75, 0.75, 0.021]], "relaxed_in": "r²SCAN+rVV10"}, "bulk_crystal": {"cell": {"a": 4.272, "b": 14.125, "c": 10.77}, "sites": [["Sr", "4c", 0, 0.0888, 0.25], ["Sr", "8f", 0, 0.3565, 0.0717], ["Cu", "4c", 0, 0.7518, 0.25]], "relaxed_in": "r²SCAN+rVV10", "starting_structure": "a calculated one from the Alexandria database"}}, "ground_state": {"method": "r²SCAN+rVV10", "program": "dft", "energy_above_hull_meV_per_atom": 66, "magnetic_order": "none"}, "notes_on_the_results": {"notes": ["Those differ slightly, which adds to the error of any difference between the runs, and can by itself fail a check.", "The shortest contact between the crystal's layers is Sr–Sr, which may be partly a chemical bond, unlike those in the van der Waals crystals of our tests.", "The remaining notes are on the crystal's structure and ground state.", "No moments are counted, by the atomic spheres and the net moment, but the run that gives the ground state's energy is spin-polarised, which the real crystal may not be. Its spin density's absolute value adds up to 0.29 μB per atom. Other results here may be for a state without spin."]}, "run_times": {"this_property": ["r²SCAN+rVV10 single point, 8 runs (8 atoms, 780 k-points): 26 s to 2.0 min each on 16 vCPUs, summing to 6.3 min.", "r²SCAN+rVV10 single point, 2 runs (8 atoms, 78 k-points, cell with vacuum): 89 to 99 s each on 4 vCPUs (AMD EPYC).", "r²SCAN+rVV10 single point, 2 runs (8 atoms, 78 k-points, spin-polarised, cell with vacuum): 5.0 to 5.2 min each on 16 vCPUs (AMD EPYC).", "r²SCAN+rVV10 relaxation in a fixed cell, 4 runs (8 atoms, 78 k-points, cell with vacuum): from 48 s (2 steps) to 1.8 min (5 steps) on 16 vCPUs, summing to 5.2 min.", "r²SCAN+rVV10 single point with band energies (8 atoms, 78 k-points, bands at 86 k-points, cell with vacuum): 42 s on 16 vCPUs (AMD EPYC).", "Together these used 6.2 vCPU-hours."]}}